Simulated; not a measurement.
{"series": "Core levels after adsorption of AlEt3 on bare oxides", "what_changes": "the oxide", "about": "These values are gathered from the members' own records, and the series may have further members that aren't given here. A pair of members is compared in the methods that have both. The methods disagree on it if two put it in opposite orders, each by more than any stated margin, and it's otherwise too close to tell if one is within that margin. Signs are counted likewise. A percentage is null where the mean size is within the margin. Agreement between methods doesn't show that they're right.", "quantities": [{"quantity": "Al 2p3/2 binding energy from the clean face's vacuum level, in eV", "methods_and_checks": ["Plane-wave PAW DFT in VASP 6.6.1, as the difference of total energies with and without a core hole, corrected on a surface for the hole's periodic images. Each functional takes the same structure, which r²SCAN+rVV10 in our DFT code relaxed, mostly from a learned potential's proposal. Each element's binding energies are tied to one measured line, so the functionals' agreement on their size shows little, and it's their changes between members that test them. The runs have a frozen core, and on our test molecules r²SCAN's 2p shifts of Al, Si, P and S were on average 6 to 7% larger than all-electron PySCF's, by up to 0.6 eV, and some metals' were off by as large a share or more. A small shift whose initial- and final-state parts nearly cancel can be off by a larger one. A member with unlike atoms of an element gives the sort that its note names. Unless the quantity names an element, that atom can be of another element from one member to the next, as the one that binds comes first. Outside metals each face has its own zero, its vacuum level, so a change of binding energy between faces includes that of their potentials, and spectra wouldn't show it as it stands. Members can differ in their site and coverage, and their own records have the known errors."], "members": [{"member": "bare MgO(100)", "note": "2p3/2 of Al in AlEt3, bonded to 3 C, and to O of the surface; its sort is unchecked against measurements", "r²SCAN": 76.61, "HSE06": 76.5, "PBEsol": 76.54}, {"member": "bare α-Al₂O₃(0001)", "note": "2p3/2 of Al in AlEt3, bonded to 3 C, and to O and Al of the surface; its sort is unchecked against measurements", "r²SCAN": 78.35, "HSE06": 78.31, "PBEsol": 78.24}, {"member": "bare anatase TiO₂(101)", "note": "2p3/2 of Al in AlEt3, bonded to 3 C, and to O of the surface; its sort is unchecked against measurements", "r²SCAN": 77.55, "HSE06": 77.5, "PBEsol": 77.47}, {"member": "bare monoclinic ZrO₂(-111)", "note": "2p3/2 of Al in AlEt3, bonded to 3 C, and to O of the surface; its sort is unchecked against measurements", "r²SCAN": 77.18, "HSE06": 77.12, "PBEsol": 77.12}, {"member": "bare monoclinic HfO₂(-111)", "note": "2p3/2 of Al in AlEt3, bonded to 3 C, and to O of the surface; its sort is unchecked against measurements", "r²SCAN": 77.38, "HSE06": 77.31, "PBEsol": 77.3}], "agreement": {"margin": 0.1, "all methods": {"on_each_member's_sign": {"agree": 5, "disagree": 0}, "on_each_pair's_order": {"agree": 10, "disagree": 0}}, "HSE06 against r²SCAN": {"on_each_member's_sign": {"agree": 5, "disagree": 0}, "on_each_pair's_order": {"agree": 10, "disagree": 0}, "mean_difference": -0.066, "mean_absolute_difference_as_percent_of_the_mean_size": 0.1, "mean_absolute_difference_in_changes_between_members_as_percent_of_their_mean_size": 4.2}, "PBEsol against r²SCAN": {"on_each_member's_sign": {"agree": 5, "disagree": 0}, "on_each_pair's_order": {"agree": 10, "disagree": 0}, "mean_difference": -0.08, "mean_absolute_difference_as_percent_of_the_mean_size": 0.1, "mean_absolute_difference_in_changes_between_members_as_percent_of_their_mean_size": 2.9}}}, {"quantity": "shift from free AlEt3's Al bonded to 3 C, in eV", "methods_and_checks": ["Plane-wave PAW DFT in VASP 6.6.1, as the difference of total energies with and without a core hole, corrected on a surface for the hole's periodic images. Each functional takes the same structure, which r²SCAN+rVV10 in our DFT code relaxed, mostly from a learned potential's proposal. Each element's binding energies are tied to one measured line, so the functionals' agreement on their size shows little, and it's their changes between members that test them. The runs have a frozen core, and on our test molecules r²SCAN's 2p shifts of Al, Si, P and S were on average 6 to 7% larger than all-electron PySCF's, by up to 0.6 eV, and some metals' were off by as large a share or more. A small shift whose initial- and final-state parts nearly cancel can be off by a larger one. A member with unlike atoms of an element gives the sort that its note names. Unless the quantity names an element, that atom can be of another element from one member to the next, as the one that binds comes first. Outside metals each face has its own zero, its vacuum level, so a change of binding energy between faces includes that of their potentials, and spectra wouldn't show it as it stands. Members can differ in their site and coverage, and their own records have the known errors."], "members": [{"member": "bare MgO(100)", "note": "2p3/2 of Al in AlEt3, bonded to 3 C, and to O of the surface; counted from free AlEt3's Al bonded to 3 C; its sort is unchecked against measurements", "r²SCAN": -2.3, "HSE06": -2.38, "PBEsol": -2.34}, {"member": "bare α-Al₂O₃(0001)", "note": "2p3/2 of Al in AlEt3, bonded to 3 C, and to O and Al of the surface; counted from free AlEt3's Al bonded to 3 C; its sort is unchecked against measurements", "r²SCAN": -0.55, "HSE06": -0.57, "PBEsol": -0.64}, {"member": "bare anatase TiO₂(101)", "note": "2p3/2 of Al in AlEt3, bonded to 3 C, and to O of the surface; counted from free AlEt3's Al bonded to 3 C; its sort is unchecked against measurements", "r²SCAN": -1.35, "HSE06": -1.37, "PBEsol": -1.4}, {"member": "bare monoclinic ZrO₂(-111)", "note": "2p3/2 of Al in AlEt3, bonded to 3 C, and to O of the surface; counted from free AlEt3's Al bonded to 3 C; its sort is unchecked against measurements", "r²SCAN": -1.72, "HSE06": -1.76, "PBEsol": -1.76}, {"member": "bare monoclinic HfO₂(-111)", "note": "2p3/2 of Al in AlEt3, bonded to 3 C, and to O of the surface; counted from free AlEt3's Al bonded to 3 C; its sort is unchecked against measurements", "r²SCAN": -1.52, "HSE06": -1.57, "PBEsol": -1.57}], "agreement": {"margin": 0.1, "all methods": {"on_each_member's_sign": {"agree": 5, "disagree": 0}, "on_each_pair's_order": {"agree": 10, "disagree": 0}}, "HSE06 against r²SCAN": {"on_each_member's_sign": {"agree": 5, "disagree": 0}, "on_each_pair's_order": {"agree": 10, "disagree": 0}, "mean_difference": -0.042, "mean_absolute_difference_as_percent_of_the_mean_size": 2.8, "mean_absolute_difference_in_changes_between_members_as_percent_of_their_mean_size": 3.9}, "PBEsol against r²SCAN": {"on_each_member's_sign": {"agree": 5, "disagree": 0}, "on_each_pair's_order": {"agree": 10, "disagree": 0}, "mean_difference": -0.054, "mean_absolute_difference_as_percent_of_the_mean_size": 3.6, "mean_absolute_difference_in_changes_between_members_as_percent_of_their_mean_size": 2.8}}}, {"quantity": "C 1s binding energy from the clean face's vacuum level, in eV", "methods_and_checks": ["Plane-wave PAW DFT in VASP 6.6.1, as the difference of total energies with and without a core hole, corrected on a surface for the hole's periodic images. Each functional takes the same structure, which r²SCAN+rVV10 in our DFT code relaxed, mostly from a learned potential's proposal. Each element's binding energies are tied to one measured line, so the functionals' agreement on their size shows little, and it's their changes between members that test them. The runs have a frozen core, and on our test molecules r²SCAN's 2p shifts of Al, Si, P and S were on average 6 to 7% larger than all-electron PySCF's, by up to 0.6 eV, and some metals' were off by as large a share or more. A small shift whose initial- and final-state parts nearly cancel can be off by a larger one. A member with unlike atoms of an element gives the sort that its note names. Unless the quantity names an element, that atom can be of another element from one member to the next, as the one that binds comes first. Outside metals each face has its own zero, its vacuum level, so a change of binding energy between faces includes that of their potentials, and spectra wouldn't show it as it stands. Members can differ in their site and coverage, and their own records have the known errors."], "members": [{"member": "bare MgO(100)", "note": "1s of C in AlEt3, bonded to 2 H, C and Al; its sort is unchecked against measurements", "r²SCAN": 287.69, "HSE06": 287.69, "PBEsol": 287.81}, {"member": "bare α-Al₂O₃(0001)", "note": "1s of C in AlEt3, bonded to 2 H, C and Al, and to Al of the surface; its sort is unchecked against measurements", "r²SCAN": 289.13, "HSE06": 289.15, "PBEsol": 289.24}, {"member": "bare anatase TiO₂(101)", "note": "1s of C in AlEt3, bonded to 2 H, C and Al, and to Ti of the surface; its sort is unchecked against measurements", "r²SCAN": 288.75, "HSE06": 288.83, "PBEsol": 288.85}, {"member": "bare monoclinic ZrO₂(-111)", "note": "1s of C in AlEt3, bonded to 2 H, C and Al, and to Zr of the surface; its sort is unchecked against measurements", "r²SCAN": 288.6, "HSE06": 288.64, "PBEsol": 288.72}, {"member": "bare monoclinic HfO₂(-111)", "note": "1s of C in AlEt3, bonded to 2 H, C and Al, and to Hf of the surface; its sort is unchecked against measurements", "r²SCAN": 288.76, "HSE06": 288.79, "PBEsol": 288.87}], "agreement": {"margin": 0.1, "all methods": {"on_each_member's_sign": {"agree": 5, "disagree": 0}, "on_each_pair's_order": {"agree": 9, "disagree": 0, "too_close_to_tell": 1}}, "HSE06 against r²SCAN": {"on_each_member's_sign": {"agree": 5, "disagree": 0}, "on_each_pair's_order": {"agree": 9, "disagree": 0, "too_close_to_tell": 1}, "mean_difference": 0.034, "mean_absolute_difference_as_percent_of_the_mean_size": 0.0, "mean_absolute_difference_in_changes_between_members_as_percent_of_their_mean_size": 5.9}, "PBEsol against r²SCAN": {"on_each_member's_sign": {"agree": 5, "disagree": 0}, "on_each_pair's_order": {"agree": 9, "disagree": 0, "too_close_to_tell": 1}, "mean_difference": 0.112, "mean_absolute_difference_as_percent_of_the_mean_size": 0.0, "mean_absolute_difference_in_changes_between_members_as_percent_of_their_mean_size": 1.6}}}, {"quantity": "shift from free AlEt3's C bonded to 2 H, C and Al, in eV", "methods_and_checks": ["Plane-wave PAW DFT in VASP 6.6.1, as the difference of total energies with and without a core hole, corrected on a surface for the hole's periodic images. Each functional takes the same structure, which r²SCAN+rVV10 in our DFT code relaxed, mostly from a learned potential's proposal. Each element's binding energies are tied to one measured line, so the functionals' agreement on their size shows little, and it's their changes between members that test them. The runs have a frozen core, and on our test molecules r²SCAN's 2p shifts of Al, Si, P and S were on average 6 to 7% larger than all-electron PySCF's, by up to 0.6 eV, and some metals' were off by as large a share or more. A small shift whose initial- and final-state parts nearly cancel can be off by a larger one. A member with unlike atoms of an element gives the sort that its note names. Unless the quantity names an element, that atom can be of another element from one member to the next, as the one that binds comes first. Outside metals each face has its own zero, its vacuum level, so a change of binding energy between faces includes that of their potentials, and spectra wouldn't show it as it stands. Members can differ in their site and coverage, and their own records have the known errors."], "members": [{"member": "bare MgO(100)", "note": "1s of C in AlEt3, bonded to 2 H, C and Al; counted from free AlEt3's C bonded to 2 H, C and Al; its sort is unchecked against measurements", "r²SCAN": -1.67, "HSE06": -1.7, "PBEsol": -1.67}, {"member": "bare α-Al₂O₃(0001)", "note": "1s of C in AlEt3, bonded to 2 H, C and Al, and to Al of the surface; counted from free AlEt3's C bonded to 2 H, C and Al; its sort is unchecked against measurements", "r²SCAN": -0.23, "HSE06": -0.25, "PBEsol": -0.24}, {"member": "bare anatase TiO₂(101)", "note": "1s of C in AlEt3, bonded to 2 H, C and Al, and to Ti of the surface; counted from free AlEt3's C bonded to 2 H, C and Al; its sort is unchecked against measurements", "r²SCAN": -0.61, "HSE06": -0.57, "PBEsol": -0.63}, {"member": "bare monoclinic ZrO₂(-111)", "note": "1s of C in AlEt3, bonded to 2 H, C and Al, and to Zr of the surface; counted from free AlEt3's C bonded to 2 H, C and Al; its sort is unchecked against measurements", "r²SCAN": -0.77, "HSE06": -0.75, "PBEsol": -0.76}, {"member": "bare monoclinic HfO₂(-111)", "note": "1s of C in AlEt3, bonded to 2 H, C and Al, and to Hf of the surface; counted from free AlEt3's C bonded to 2 H, C and Al; its sort is unchecked against measurements", "r²SCAN": -0.61, "HSE06": -0.61, "PBEsol": -0.61}], "agreement": {"margin": 0.1, "all methods": {"on_each_member's_sign": {"agree": 5, "disagree": 0}, "on_each_pair's_order": {"agree": 9, "disagree": 0, "too_close_to_tell": 1}}, "HSE06 against r²SCAN": {"on_each_member's_sign": {"agree": 5, "disagree": 0}, "on_each_pair's_order": {"agree": 9, "disagree": 0, "too_close_to_tell": 1}, "mean_difference": 0.002, "mean_absolute_difference_as_percent_of_the_mean_size": 2.8, "mean_absolute_difference_in_changes_between_members_as_percent_of_their_mean_size": 5.9}, "PBEsol against r²SCAN": {"on_each_member's_sign": {"agree": 5, "disagree": 0}, "on_each_pair's_order": {"agree": 9, "disagree": 0, "too_close_to_tell": 1}, "mean_difference": -0.004, "mean_absolute_difference_as_percent_of_the_mean_size": 1.0, "mean_absolute_difference_in_changes_between_members_as_percent_of_their_mean_size": 2.3}}}, {"quantity": "shift from free AlEt3's C bonded to 3 H and C, in eV", "methods_and_checks": ["Plane-wave PAW DFT in VASP 6.6.1, as the difference of total energies with and without a core hole, corrected on a surface for the hole's periodic images. Each functional takes the same structure, which r²SCAN+rVV10 in our DFT code relaxed, mostly from a learned potential's proposal. Each element's binding energies are tied to one measured line, so the functionals' agreement on their size shows little, and it's their changes between members that test them. The runs have a frozen core, and on our test molecules r²SCAN's 2p shifts of Al, Si, P and S were on average 6 to 7% larger than all-electron PySCF's, by up to 0.6 eV, and some metals' were off by as large a share or more. A small shift whose initial- and final-state parts nearly cancel can be off by a larger one. A member with unlike atoms of an element gives the sort that its note names. Unless the quantity names an element, that atom can be of another element from one member to the next, as the one that binds comes first. Outside metals each face has its own zero, its vacuum level, so a change of binding energy between faces includes that of their potentials, and spectra wouldn't show it as it stands. Members can differ in their site and coverage, and their own records have the known errors."], "members": [{"member": "bare MgO(100)", "note": "1s of C in AlEt3, bonded to 3 H and C; counted from free AlEt3's C bonded to 3 H and C; its sort is unchecked against measurements", "r²SCAN": -1.41, "HSE06": -1.44, "PBEsol": -1.4}, {"member": "bare α-Al₂O₃(0001)", "note": "1s of C in AlEt3, bonded to 3 H and C; the mean of 1 at -0.64 and 2 at -0.19 in r²SCAN; counted from free AlEt3's C bonded to 3 H and C; its sort is unchecked against measurements", "r²SCAN": -0.34, "HSE06": -0.34, "PBEsol": -0.36}, {"member": "bare anatase TiO₂(101)", "note": "1s of C in AlEt3, bonded to 3 H and C; counted from free AlEt3's C bonded to 3 H and C; its sort is unchecked against measurements", "r²SCAN": -0.86, "HSE06": -0.84, "PBEsol": -0.89}, {"member": "bare monoclinic ZrO₂(-111)", "note": "1s of C in AlEt3, bonded to 3 H and C; the mean of 1 at -1.14 and 2 at -0.74 in r²SCAN; counted from free AlEt3's C bonded to 3 H and C; its sort is unchecked against measurements", "r²SCAN": -0.87, "HSE06": -0.86, "PBEsol": -0.91}, {"member": "bare monoclinic HfO₂(-111)", "note": "1s of C in AlEt3, bonded to 3 H and C; the mean of 1 at -1.03 and 2 at -0.64 in r²SCAN; counted from free AlEt3's C bonded to 3 H and C; its sort is unchecked against measurements", "r²SCAN": -0.77, "HSE06": -0.77, "PBEsol": -0.81}], "agreement": {"margin": 0.1, "all methods": {"on_each_member's_sign": {"agree": 5, "disagree": 0}, "on_each_pair's_order": {"agree": 7, "disagree": 0, "too_close_to_tell": 3}}, "HSE06 against r²SCAN": {"on_each_member's_sign": {"agree": 5, "disagree": 0}, "on_each_pair's_order": {"agree": 7, "disagree": 0, "too_close_to_tell": 3}, "mean_difference": 0.0, "mean_absolute_difference_as_percent_of_the_mean_size": 1.4, "mean_absolute_difference_in_changes_between_members_as_percent_of_their_mean_size": 4.9}, "PBEsol against r²SCAN": {"on_each_member's_sign": {"agree": 5, "disagree": 0}, "on_each_pair's_order": {"agree": 7, "disagree": 0, "too_close_to_tell": 3}, "mean_difference": -0.024, "mean_absolute_difference_as_percent_of_the_mean_size": 3.3, "mean_absolute_difference_in_changes_between_members_as_percent_of_their_mean_size": 5.4}}}, {"quantity": "shift from the substrate's own line, of a surface atom that the species has changed, in eV", "methods_and_checks": ["Plane-wave PAW DFT in VASP 6.6.1, as the difference of total energies with and without a core hole, corrected on a surface for the hole's periodic images. Each functional takes the same structure, which r²SCAN+rVV10 in our DFT code relaxed, mostly from a learned potential's proposal. Each element's binding energies are tied to one measured line, so the functionals' agreement on their size shows little, and it's their changes between members that test them. The runs have a frozen core, and on our test molecules r²SCAN's 2p shifts of Al, Si, P and S were on average 6 to 7% larger than all-electron PySCF's, by up to 0.6 eV, and some metals' were off by as large a share or more. A small shift whose initial- and final-state parts nearly cancel can be off by a larger one. A member with unlike atoms of an element gives the sort that its note names. Unless the quantity names an element, that atom can be of another element from one member to the next, as the one that binds comes first. Outside metals each face has its own zero, its vacuum level, so a change of binding energy between faces includes that of their potentials, and spectra wouldn't show it as it stands. Members can differ in their site and coverage, and their own records have the known errors."], "members": [{"member": "bare MgO(100)", "note": "1s of surface O bonded to 5 Mg, and to Al of the species; its sort is unchecked against measurements", "r²SCAN": 0.83, "HSE06": 0.84, "PBEsol": 0.74}, {"member": "bare α-Al₂O₃(0001)", "note": "2p3/2 of surface Al bonded to 3 O, and to C and Al of the species; its sort is unchecked against measurements", "r²SCAN": -0.6, "HSE06": -0.56, "PBEsol": -0.49}, {"member": "bare anatase TiO₂(101)", "note": "2p3/2 of surface Ti bonded to 5 O and H, and to C of the species; its own record has a doubt; its sort is unchecked against measurements. Its energy was slow to settle, probably as electrons drifted into a level that the hole pulls down, so every functional's value may include some or all of that transfer.", "PBEsol": -0.26}, {"member": "bare monoclinic ZrO₂(-111)", "note": "3d5/2 of surface Zr bonded to 6 O, and to C of the species; its sort is unchecked against measurements", "r²SCAN": 0.0, "HSE06": 0.01, "PBEsol": -0.03}, {"member": "bare monoclinic HfO₂(-111)", "note": "4f7/2 of surface Hf bonded to 6 O, and to C of the species; its sort is unchecked against measurements", "r²SCAN": 0.04, "HSE06": 0.06, "PBEsol": 0.02}]}]}